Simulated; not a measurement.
{"formula": "Sc4CS", "space_group": "Imma", "property": "orbital make-up of the electronic states", "method": {"name": "r²SCAN, with Löwdin's projections of the states", "program": "our DFT code", "known_error": "In our tests on 61 crystals, our DFT code and VASP agreed within 0.05 eV on a centre and 1 point on a share nine times in ten, but another choice of orbitals often changes a share by 10 to 60% of itself, and typically moves a centre by 0.1 eV, or by 0.3 for an early metal's d and 0.7 for a metal's p."}, "notes": ["Our DFT code projects the states on free atoms' orbitals, made orthogonal by Löwdin's method, and our own script averages over energy, so counts and shares are approximate.", "A shell's centre is the mean energy of the middle 80% of its filled states, over all its element's atoms, and its marks are the means around their 10% and 90% points. Its count includes its share of the bonds, so a formally empty shell has one too.", "Energies are from the Fermi level, and states are counted down to −17 eV. A shell may have gaps between its marks, so its centre is a mean and needn't be a level. Weight in a distant band can pull a mark far out, and the centre too.", "Densities of states are of both spins, and are converged to about 5%, except beside narrow peaks and in dips. Those at the Fermi level are averaged over about 0.1 eV, so beside a steep edge they take in its tail.", "The rest of the states lies in shells that aren't named, such as most elements' outer s, or in no orbital, as between the atoms. Most metals' empty p shells aren't projected on, so their neighbours' counts and shares take in part of that weight.", "The d shell of Sc is wide enough to take in part of the neighbours' states, so its weight in the filled states and at the Fermi level can be too high."], "structure": {"cell": {"a": 6.838, "b": 6.996, "c": 9.73}, "sites": [["Sc", "8h", 0, 0.029, 0.2586], ["Sc", "8i", 0.2382, 0.25, 0.4836], ["C", "4c", 0.25, 0.25, 0.25], ["S", "4a", 0, 0, 0]], "relaxed_in": "r²SCAN", "starting_structure": "a calculated one from the Alexandria database"}, "values": {"filled_shells": {"Sc 3d": {"electrons_per_atom": 1.8, "centre_eV": -1.86, "lower_mark_eV": -6.8, "upper_mark_eV": -0.2}, "C 2p": {"electrons_per_atom": 3.5, "centre_eV": -2.54, "lower_mark_eV": -3.5, "upper_mark_eV": -1.7}, "S 3p": {"electrons_per_atom": 4.7, "centre_eV": -5.37, "lower_mark_eV": -6.0, "upper_mark_eV": -3.7}}, "states_at_the_fermi_level_per_eV_per_atom": 0.63, "mean_states_per_eV_per_atom_in_ranges_from_the_fermi_level": {"−1.5 to 0 eV": 0.6, "−0.3 to 0 eV": 0.88, "0 to 0.3 eV": 0.46, "0 to 1.5 eV": 0.74}, "shares_at_the_fermi_level_percent": {"Sc 3d": 88, "C 2p": 2, "S 3p": 1, "the rest": 9}, "states_at_the_fermi_level_per_eV_per_atom_of_its_element": {"Sc 3d": 0.84, "C 2p": 0.071, "S 3p": 0.027}}, "ground_state": {"method": "r²SCAN", "program": "our DFT code", "energy_above_hull_meV_per_atom": 51, "magnetic_order": "none"}, "notes_on_the_results": {"notes": ["Within 1.5 eV of the Fermi level the density of states, per eV and atom and averaged over about 0.1 eV, is highest (1.12) at +1.15 eV. Within 1.5 eV of the Fermi level it is lowest (0.19) at −1.00 eV."]}, "run_times": {"this_property": ["Our DFT code, r²SCAN single point with density of states (12 atoms, 7×7×7 k-mesh, 12×12×12 k-mesh for the density of states): 31 s on 16 vCPUs (AMD EPYC)."]}}